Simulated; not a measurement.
{"formula": "Tl2Cu2NiF6", "space_group": "C2/m", "property": "refractive index and optical absorption", "method": {"name": "r²SCAN+U by independent particles, moved to HSE06's gap, without excitons, local fields, phonons or spin–orbit coupling", "program": "dft", "known_error": "We have no test on magnets, and in our tests on 54 other crystals with direct gaps over 1.2 eV, it missed the refractive index measured below the gap by 3% on average."}, "notes": ["In a magnet one shift for all transitions is crude, and those within an ion's own shell, which colour many such crystals, are missing. If p, d or f levels of Tl form a band edge, spin–orbit coupling mixes them, which can brighten a weak or forbidden transition, though not one that parity forbids, and can shrink the spread between polarisations.", "Spin–orbit coupling, which is left out, narrows the band gap by an estimated 0.10 eV, and may move the onsets by as much.", "The onsets share the error of HSE06's gap. In our tests on 44 magnetic insulators of 3d metals, HSE06 missed the measured gap, mostly an edge of absorption, by 0.7 eV on average, and was usually too wide.", "The remaining notes are on the crystal's structure and ground state.", "In our tests on five chlorides and bromides, the gap in r²SCAN with a U was up to 1.5 eV too narrow. We have tested no fluoride, whose gap may be several eV too narrow.", "With spin–orbit coupling a gap in r²SCAN+U is usually too narrow, so it needn't be nearer the real one than the gap without.", "r²SCAN+U can choose the wrong magnetic order, or give one to a crystal that really has none."], "values": {"refractive_index_at_long_wavelengths": 1.93, "electronic_permittivity": 3.74, "refractive_index_at_589_nm": 2.0, "refractive_index_at_589_nm_by_polarisation": {"at 57° from c": 1.91, "along b": 1.95, "at 22° from a": 2.15}, "birefringence_at_long_wavelengths": 0.202, "birefringence_at_589_nm": 0.233, "abbe_number": 17, "onset_of_direct_absorption_at_1_per_μm_eV": 3.3, "onset_above_band_gap_eV": 0.26, "onset_of_direct_absorption_at_10_per_μm_eV": 4.03, "direct_absorption_at_589_nm_per_μm": 0, "efficiency_of_an_ideal_solar_cell_0.5_μm_thick_by_direct_absorption_percent": 2.1}, "structure": {"cell": {"a": 10.638, "b": 5.721, "c": 6.6, "beta": 125.24}, "sites": [["Tl", "4i", 0.2333, 0, 0.7794], ["Cu", "4i", 0.4025, 0, 0.5597], ["Ni", "2a", 0, 0, 0], ["F", "4i", 0.2318, 0, 0.2233], ["F", "8j", 0.0254, 0.2486, 0.8115]], "relaxed_in": "r²SCAN+U (U = 2.4 eV on Ni)", "starting_structure": "a calculated one from the Alexandria database"}, "ground_state": {"method": "r²SCAN+U", "program": "dft", "energy_above_hull_meV_per_atom": 120, "magnetic_order": "antiferromagnetic"}, "notes_on_the_results": {"notes": ["Every transition is moved up by 1.37 eV, which makes the least direct gap 3.15 eV, as in HSE06. The band gap in HSE06 is 3.04 eV, and without phonons nothing is absorbed between the two.", "The transition across r²SCAN+U's least direct gap is forbidden or nearly so: its Kane energy 2|p|²/m is under 0.01 eV. The first transition at that point whose mean Kane energy is 1 eV or more lies 2.35 eV higher.", "Some polarisation reaches 1 per μm at 3.26 eV, and at 3.45 eV all of them do, a spread of 0.19 eV. The first polarisation lies at 30° from c and the last at 16° from b, 78° apart.", "Up to 10 eV, the mean ε₂, smoothed by 0.1 eV, has peaks of 3.6 at 5.6 eV and 3.2 at 7.9 eV.", "Sunlight (AM1.5G) offers 1.7 mA/cm² above the band gap of 3.04 eV, of which a film 500 nm thick on a mirror, with no reflection at its front, absorbs 0.8 by direct transitions. With only the radiative loss of a perfect absorber with that gap, a film's efficiency would be 2.1%."]}, "run_times": {"this_property": ["HSE06 single point with band energies (22 atoms, 24 k-points, bands at 4 k-points, spin-polarised): 1.8 min on 16 vCPUs (Intel Xeon).", "r²SCAN+U single point with independent-particle optics (22 atoms, 144 k-points, 72-point k-mesh for the optics, 203 bands, k·p interpolation between the k-points, spin-polarised): 2.3 min on 16 vCPUs (AMD EPYC).", "r²SCAN+U single point with independent-particle optics (22 atoms, 144 k-points, 1 k-point for the optics, 43 empty bands, spin-polarised): 2.8 min on 16 vCPUs (Intel Xeon).", "Together these used 1.8 vCPU-hours."]}}